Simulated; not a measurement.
{"what": "the O 1s XPS line, atom by atom", "series": ["the O 1s line in this stack, by the atom's bonds and depth, with typical atoms of the commonest and the most unlike bondings", "the core lines of amorphous HfO₂ on amorphous InGa₃Zn₂O₈ and of stacks made from the same glass, by the channel's share of In among In and Ga", "the O 1s line of O in each bonding at an interface, from that of the amorphous HfO₂ there, by the stack", "the O 1s line of O in each bonding at an interface, from that of the amorphous In₃GaZn₂O₈ there, by the stack"], "stack": "amorphous HfO₂ on amorphous In₃GaZn₂O₈", "model": "The clean cell has 260 atoms and is 11.0 × 11.0 Å in the plane. It repeats 14 Å of amorphous In₃GaZn₂O₈ and 12 Å of amorphous HfO₂, with no vacuum. The periodic stack has 14 Å of amorphous In₃GaZn₂O₈ and 12 Å of amorphous HfO₂, with two abrupt interfaces and no hydrogen. Both glasses were melted and quenched together, with walls to keep their cations from mixing, on the learned potential NEP89, and then annealed on the learned potential PET-MAD, while a restraint kept the layers from polarising along the normal. This one was chosen from 8 that r²SCAN relaxed, by their energies, gaps, built-in fields and odd coordinations. It was quenched as InGaZnO₄, and In then replaced half of the Ga, evenly in depth and on the sites with more neighbours. r²SCAN aged it by keeping whichever of 812 local disturbances lowered it, and relaxed its atoms and its period at a fixed area. The glass rearranged on that replacement, with atoms moving by up to 2.3 Å, so a site may have other neighbours than in the InGaZnO₄ stack. The disorder of so small a cell leaves a built-in field of about 0.4 V/nm in the amorphous In₃GaZn₂O₈, in r²SCAN. It is one model of many possible local structures.", "method": "XPS binding energies by ΔSCF in VASP 6.6.1, with plane waves to 420 eV and PAW potentials, in the screened hybrid HSE06, the meta-GGA r²SCAN and the GGA PBEsol, each self-consistent. A binding energy is the total energy with one core electron taken from one atom, less the ground state's, with the atoms held. The valence electrons relax about the hole. The hole is spherical and has no spin, and the other core electrons are frozen, so there are no multiplets, spin–orbit splittings, satellites or widths. The structures were relaxed beforehand in our DFT code's HSE06. The runs have the one k-point (¼, ¼, ¼). The electron leaves the cell, and the hole's periodic images are removed by this study's own solution of Komsa and Pasquarello's model, with the layers' calculated optical permittivities. That leaves a lone hole at its nearest interface, with the thick layer on each side going on for ever, and with any layer of under 8.5 Å between them as it is. No layer has free carriers. The PAW files are Ga_d, Hf_sv_GW, In_d, O and Zn. VASP's warning from BRMIX comes once, as a charged cell's run starts from neutral atoms' densities, and is harmless there. Where mixing didn't settle, a run went on by direct minimisation, and any error from FEXCP is that first try's.", "known_errors": "Against measurements, this study's HSE06 values (r²SCAN's at metals) were off on average by 0.32 eV (28.4%) in 55 shifts of atoms at interfaces or defects (with the right sign in 50 of the 51 of 0.3 eV or more), 0.33 eV (12.1%) in 16 shifts between layers (with the right sign in 16 of the 16 of 0.3 eV or more) and 0.42 eV (42% of a typical shift of 1 eV) in 38 lines counted from another element's or from a metal's Fermi level. Our marks are 25% with nine right signs in ten for each of the first two groups, and 0.5 eV for the third. By those, the first misses. Without GeO₂'s values, whose miss led us to change Ge's PAW file, the first group was 0.29 eV (26.6%) off, and the first misses. 49 more measured values have no calculated one. A measured peak's assignment to a bonding is itself often inferred, and some were measured on another shell, as Ga's and Ge's 3d. Of the shifts in the first two groups, O's 12 were 0.50 eV (32.1%) off. As a test of the frozen core, HSE06's shifts between gas molecules were set against all-electron ΔSCF in PySCF: O 1s was, on average over 15 shifts, 0.02 eV (1%) off. In r²SCAN, a cell of twice the area moved six shifts in three clean stacks by up to 0.04 eV (4% of a shift of 1 eV), and a 4 × 4 mesh of k-points by up to 0.01. A shift between two layers includes this model's interface dipole. Its error can only be judged from the band offsets, which have the functional's own error too.", "conventions": "A shift is positive where the binding energy is higher, and counts from a layer's mean line in the clean stack: O 1s from that of the amorphous In₃GaZn₂O₈ and O 1s from that of the amorphous HfO₂. A mean line is that of the layer's regular inner atoms, with their mean initial state and the mean screening of up to three of them. A shift's initial-state part is that of the core's Kohn–Sham level in the ground state, and its final-state part is the rest, which comes from how the hole is screened. Where both layers have an element, each atom's shift counts from the layer in which it lies. No shift between the two layers is given, since this model's interface dipole is probably far from a real stack's. Each binding energy is calculated as a difference from the same line in a gas, and put on an absolute scale by the measured O 1s at 539.9 eV in H₂O (as given in Huang, J. Chem. Theory Comput., 20, 7990, 2024). A shift uses no measured value. The valence edge of amorphous In₃GaZn₂O₈ is its bulk's, at the layer's middle in the clean stack, in each functional's own bands, and a crystal's includes spin–orbit coupling. Its distance from this cell's last filled level is our DFT code's, with r²SCAN's for PBEsol. A measurement from the Fermi level is higher by that level's height over the edge. An IAO charge is an atom's charge in our DFT code's intrinsic atomic orbitals, in HSE06, without the hole. Atoms keep their numbers in the clean stack. A depth counts from the plane that divides two layers, which an interface's own atoms can lie on either side of. Interface 1 is amorphous In₃GaZn₂O₈ under amorphous HfO₂. Interface 2 is amorphous In₃GaZn₂O₈ over amorphous HfO₂.", "mean_lines": [{"line": "O 1s", "layer": "amorphous In₃GaZn₂O₈", "inner_atoms": 45, "of_which_a_hole_counts_in_the_mean": 3, "shift_eV": "the zero", "O 1s binding energy from the valence edge of amorphous In₃GaZn₂O₈, eV": {"HSE06": 527.84, "r²SCAN": 528.68, "PBEsol": 529.04}, "standard_deviation_of_their_initial_state_shifts_in_PBEsol_eV": 0.3, "slope_of_the_layer's_initial_state_shifts_along_z_in_PBEsol_eV_per_nm": -0.44, "part of the line that is screening by the other layers, in the continuum model, eV": 0.0}, {"line": "O 1s", "layer": "amorphous HfO₂", "inner_atoms": 43, "of_which_a_hole_counts_in_the_mean": 3, "shift_eV": "the zero", "standard_deviation_of_their_initial_state_shifts_in_PBEsol_eV": 0.28, "slope_of_the_layer's_initial_state_shifts_along_z_in_PBEsol_eV_per_nm": 0.06, "part of the line that is screening by the other layers, in the continuum model, eV": 0.0}], "atoms_with_a_hole": [{"atom": "O236", "place": "6.9 Å into the amorphous In₃GaZn₂O₈ from interface 1", "bonds_angstrom": {"Ga17": 1.821, "Zn59": 2.037, "Zn45": 2.092, "In14": 2.111}, "iao_charge": -0.99, "O 1s shift, eV": {"HSE06": 0.27, "r²SCAN": 0.29, "PBEsol": 0.27}, "parts_of_PBEsol's_shift_eV": {"initial_state": 0.18, "final_state": 0.09}}, {"atom": "O66", "place": "6.4 Å into the amorphous In₃GaZn₂O₈ from interface 1", "bonds_angstrom": {"Zn48": 1.955, "In25": 2.12, "In4": 2.157, "In30": 2.367}, "iao_charge": -0.93, "O 1s shift, eV": {"HSE06": -0.08, "r²SCAN": -0.06, "PBEsol": -0.06}, "parts_of_PBEsol's_shift_eV": {"initial_state": 0.15, "final_state": -0.21}}, {"atom": "O79", "place": "3.8 Å into the amorphous In₃GaZn₂O₈ from interface 1", "bonds_angstrom": {"Zn58": 2.049, "In30": 2.051, "In23": 2.123, "In33": 2.128}, "iao_charge": -0.95, "O 1s shift, eV": {"HSE06": -0.48, "r²SCAN": -0.45, "PBEsol": -0.42}, "parts_of_PBEsol's_shift_eV": {"initial_state": -0.4, "final_state": -0.02}}, {"atom": "O191", "place": "1.7 Å into the amorphous In₃GaZn₂O₈ from interface 1", "bonds_angstrom": {"Ga11": 1.856, "Zn41": 1.994, "In5": 2.199, "In26": 2.252}, "iao_charge": -0.92, "O 1s shift, eV": {"HSE06": 0.7, "r²SCAN": 0.71, "PBEsol": 0.67}, "parts_of_PBEsol's_shift_eV": {"initial_state": 0.66, "final_state": 0.01}}, {"atom": "O113", "place": "0.1 Å into the amorphous HfO₂ from interface 1", "bonds_angstrom": {"Zn51": 1.94, "Hf144": 2.029, "Hf178": 2.148}, "bond_angles_degrees": [99, 127, 133], "iao_charge": -0.95, "O 1s shift, eV": {"HSE06": -0.03, "r²SCAN": -0.01, "PBEsol": -0.02}, "parts_of_PBEsol's_shift_eV": {"initial_state": 0.1, "final_state": -0.12}}, {"atom": "O210", "place": "0.8 Å into the amorphous HfO₂ from interface 1", "bonds_angstrom": {"Hf173": 2.079, "Hf161": 2.096, "Hf174": 2.174}, "bond_angles_degrees": [100, 110, 129], "iao_charge": -0.78, "O 1s shift, eV": {"HSE06": 0.11, "r²SCAN": 0.11, "PBEsol": 0.08}, "parts_of_PBEsol's_shift_eV": {"initial_state": 0.16, "final_state": -0.08}}, {"atom": "O229", "place": "1.9 Å into the amorphous HfO₂ from interface 1", "bonds_angstrom": {"Hf146": 2.094, "Hf161": 2.136, "Hf173": 2.203, "Hf170": 2.509}, "iao_charge": -0.8, "O 1s shift, eV": {"HSE06": 0.12, "r²SCAN": 0.1, "PBEsol": 0.11}, "parts_of_PBEsol's_shift_eV": {"initial_state": 0.17, "final_state": -0.06}}, {"atom": "O232", "place": "4.8 Å into the amorphous HfO₂ from interface 1", "bonds_angstrom": {"Hf172": 2.029, "Hf177": 2.112, "Hf160": 2.369, "Hf163": 2.425}, "iao_charge": -0.77, "O 1s shift, eV": {"HSE06": 0.23, "r²SCAN": 0.23, "PBEsol": 0.23}, "parts_of_PBEsol's_shift_eV": {"initial_state": 0.28, "final_state": -0.05}}, {"atom": "O194", "place": "6.0 Å into the amorphous HfO₂ from interface 2", "bonds_angstrom": {"Hf158": 2.035, "Hf177": 2.121, "Hf163": 2.16}, "bond_angles_degrees": [95, 104, 108], "iao_charge": -0.77, "O 1s shift, eV": {"HSE06": -0.37, "r²SCAN": -0.37, "PBEsol": -0.34}, "parts_of_PBEsol's_shift_eV": {"initial_state": -0.32, "final_state": -0.02}}, {"atom": "O126", "place": "4.3 Å into the amorphous HfO₂ from interface 2", "bonds_angstrom": {"Hf176": 2.044, "Hf166": 2.067, "Hf141": 2.147}, "bond_angles_degrees": [111, 117, 128], "iao_charge": -0.78, "O 1s shift, eV": {"HSE06": 0.08, "r²SCAN": 0.1, "PBEsol": 0.08}, "parts_of_PBEsol's_shift_eV": {"initial_state": 0.01, "final_state": 0.07}}, {"atom": "O192", "place": "0.5 Å into the amorphous HfO₂ from interface 2", "bonds_angstrom": {"Hf155": 2.139, "Hf152": 2.171, "Hf151": 2.24, "In32": 2.289}, "iao_charge": -0.8, "O 1s shift, eV": {"HSE06": 0.57, "r²SCAN": 0.54, "PBEsol": 0.47}, "parts_of_PBEsol's_shift_eV": {"initial_state": 0.59, "final_state": -0.12}}, {"atom": "O74", "place": "0.4 Å into the amorphous HfO₂ from interface 2", "bonds_angstrom": {"Ga7": 1.849, "Hf148": 1.996, "Hf150": 2.148}, "bond_angles_degrees": [101, 123, 134], "iao_charge": -0.76, "O 1s shift, eV": {"HSE06": 0.69, "r²SCAN": 0.68, "PBEsol": 0.61}, "parts_of_PBEsol's_shift_eV": {"initial_state": 0.47, "final_state": 0.14}}, {"atom": "O98", "place": "0.3 Å into the amorphous In₃GaZn₂O₈ from interface 2", "bonds_angstrom": {"In38": 2.046, "Hf148": 2.065, "Hf169": 2.157}, "bond_angles_degrees": [95, 109, 140], "iao_charge": -0.83, "O 1s shift, eV": {"HSE06": -0.54, "r²SCAN": -0.53, "PBEsol": -0.51}, "parts_of_PBEsol's_shift_eV": {"initial_state": -0.62, "final_state": 0.11}}, {"atom": "O62", "place": "0.7 Å into the amorphous In₃GaZn₂O₈ from interface 2", "bonds_angstrom": {"In31": 2.052, "In35": 2.224, "In38": 2.247, "Hf169": 2.258}, "iao_charge": -0.82, "O 1s shift, eV": {"HSE06": 0.06, "r²SCAN": 0.06, "PBEsol": 0.04}, "parts_of_PBEsol's_shift_eV": {"initial_state": 0.12, "final_state": -0.08}}, {"atom": "O230", "place": "1.5 Å into the amorphous In₃GaZn₂O₈ from interface 2", "bonds_angstrom": {"Zn50": 1.943, "Hf155": 2.09, "In32": 2.222}, "bond_angles_degrees": [99, 102, 109], "iao_charge": -0.99, "O 1s shift, eV": {"HSE06": -0.57, "r²SCAN": -0.55, "PBEsol": -0.51}, "parts_of_PBEsol's_shift_eV": {"initial_state": -0.43, "final_state": -0.08}}, {"atom": "O103", "place": "3.5 Å into the amorphous In₃GaZn₂O₈ from interface 2", "bonds_angstrom": {"Zn54": 1.954, "Zn50": 2.04, "In1": 2.113, "In35": 2.184}, "iao_charge": -1.05, "O 1s shift, eV": {"HSE06": 0.07, "r²SCAN": 0.08, "PBEsol": 0.1}, "parts_of_PBEsol's_shift_eV": {"initial_state": 0.27, "final_state": -0.17}}, {"atom": "O124", "place": "4.9 Å into the amorphous In₃GaZn₂O₈ from interface 2", "bonds_angstrom": {"Zn52": 2.026, "In37": 2.056, "In14": 2.177, "In1": 2.254}, "iao_charge": -0.95, "O 1s shift, eV": {"HSE06": 0.25, "r²SCAN": 0.23, "PBEsol": 0.22}, "parts_of_PBEsol's_shift_eV": {"initial_state": 0.43, "final_state": -0.21}}, {"atom": "O123", "place": "5.7 Å into the amorphous In₃GaZn₂O₈ from interface 2", "bonds_angstrom": {"Ga16": 1.838, "In22": 2.124, "In40": 2.211}, "bond_angles_degrees": [113, 121, 124], "iao_charge": -0.81, "O 1s shift, eV": {"HSE06": 0.09, "r²SCAN": 0.08, "PBEsol": 0.05}, "parts_of_PBEsol's_shift_eV": {"initial_state": 0.09, "final_state": -0.04}}, {"atom": "O68", "place": "6.4 Å into the amorphous In₃GaZn₂O₈ from interface 2", "bonds_angstrom": {"Zn47": 1.897, "Ga18": 2.035, "In40": 2.073, "Zn45": 2.152}, "iao_charge": -1.04, "O 1s shift, eV": {"HSE06": -0.41, "r²SCAN": -0.37, "PBEsol": -0.33}, "parts_of_PBEsol's_shift_eV": {"initial_state": -0.28, "final_state": -0.05}}], "agreement_of_the_functionals_on_those_shifts": {"margin": 0.1, "all methods": {"on_each_atom's_sign": {"agree": 11, "disagree": 0, "too_close_to_tell": 8}, "on_each_pair's_order": {"agree": 139, "disagree": 0, "too_close_to_tell": 32}}, "r²SCAN against HSE06": {"on_each_atom's_sign": {"agree": 12, "disagree": 0, "too_close_to_tell": 7}, "on_each_pair's_order": {"agree": 142, "disagree": 0, "too_close_to_tell": 29}, "mean_difference": 0.00579, "mean_absolute_difference_as_percent_of_the_mean_size": 5.1, "mean_absolute_difference_in_changes_between_atoms_as_percent_of_their_mean_size": 4.8}, "PBEsol against HSE06": {"on_each_atom's_sign": {"agree": 12, "disagree": 0, "too_close_to_tell": 7}, "on_each_pair's_order": {"agree": 139, "disagree": 0, "too_close_to_tell": 32}, "mean_difference": -0.00105, "mean_absolute_difference_as_percent_of_the_mean_size": 11.5, "mean_absolute_difference_in_changes_between_atoms_as_percent_of_their_mean_size": 12.0}}, "PBEsol's initial-state shifts of all the O atoms, with no hole": [{"layer": "amorphous In₃GaZn₂O₈", "bonded_to": "three Ga and one Zn", "atoms": 1, "mean_eV": 0.43}, {"layer": "amorphous In₃GaZn₂O₈", "bonded_to": "two Ga, one Hf and one In", "atoms": 1, "mean_eV": 0.18}, {"layer": "amorphous In₃GaZn₂O₈", "bonded_to": "two Ga and one In", "atoms": 2, "mean_eV": 0.18, "range_eV": [0.03, 0.34]}, {"layer": "amorphous In₃GaZn₂O₈", "bonded_to": "two Ga and two In", "atoms": 1, "mean_eV": -0.16}, {"layer": "amorphous In₃GaZn₂O₈", "bonded_to": "two Ga, one In and one Zn", "atoms": 1, "mean_eV": 0.28}, {"layer": "amorphous In₃GaZn₂O₈", "bonded_to": "one Ga, one Hf and one In", "atoms": 2, "mean_eV": -0.12, "range_eV": [-0.13, -0.1]}, {"layer": "amorphous In₃GaZn₂O₈", "bonded_to": "two In, one Ga and one Hf", "atoms": 1, "mean_eV": 0.32}, {"layer": "amorphous In₃GaZn₂O₈", "bonded_to": "one Ga, one Hf and one Zn", "atoms": 1, "mean_eV": -0.32}, {"layer": "amorphous In₃GaZn₂O₈", "bonded_to": "two Zn, one Ga and one Hf", "atoms": 1, "mean_eV": 0.3}, {"layer": "amorphous In₃GaZn₂O₈", "bonded_to": "two In and one Ga", "atoms": 7, "mean_eV": -0.01, "range_eV": [-0.43, 0.2]}, {"layer": "amorphous In₃GaZn₂O₈", "bonded_to": "three In and one Ga", "atoms": 4, "mean_eV": 0.07, "range_eV": [-0.21, 0.46]}, {"layer": "amorphous In₃GaZn₂O₈", "bonded_to": "two In, one Ga and one Zn", "atoms": 8, "mean_eV": 0.07, "range_eV": [-0.46, 0.66]}, {"layer": "amorphous In₃GaZn₂O₈", "bonded_to": "one Ga, one In and one Zn", "atoms": 4, "mean_eV": 0.05, "range_eV": [-0.17, 0.3]}, {"layer": "amorphous In₃GaZn₂O₈", "bonded_to": "two Zn, one Ga and one In", "atoms": 3, "mean_eV": 0.06, "range_eV": [-0.28, 0.27]}, {"layer": "amorphous In₃GaZn₂O₈", "bonded_to": "two Hf, one In and one Zn", "atoms": 1, "mean_eV": 0.0}, {"layer": "amorphous In₃GaZn₂O₈", "bonded_to": "two In and one Hf", "atoms": 2, "mean_eV": -0.12, "range_eV": [-0.33, 0.09]}, {"layer": "amorphous In₃GaZn₂O₈", "bonded_to": "three In and one Hf", "atoms": 2, "mean_eV": 0.19, "range_eV": [0.12, 0.26]}, {"layer": "amorphous In₃GaZn₂O₈", "bonded_to": "two In, one Hf and one Zn", "atoms": 1, "mean_eV": -0.09}, {"layer": "amorphous In₃GaZn₂O₈", "bonded_to": "one Hf, one In and one Zn", "atoms": 2, "mean_eV": -0.31, "range_eV": [-0.43, -0.2]}, {"layer": "amorphous In₃GaZn₂O₈", "bonded_to": "two Zn, one Hf and one In", "atoms": 1, "mean_eV": -0.42}, {"layer": "amorphous In₃GaZn₂O₈", "bonded_to": "two Zn and one Hf", "atoms": 1, "mean_eV": -0.13}, {"layer": "amorphous In₃GaZn₂O₈", "bonded_to": "three In", "atoms": 3, "mean_eV": -0.04, "range_eV": [-0.27, 0.27]}, {"layer": "amorphous In₃GaZn₂O₈", "bonded_to": "four In", "atoms": 3, "mean_eV": 0.31, "range_eV": [-0.01, 0.73]}, {"layer": "amorphous In₃GaZn₂O₈", "bonded_to": "three In and one Zn", "atoms": 12, "mean_eV": 0.11, "range_eV": [-0.45, 0.45]}, {"layer": "amorphous In₃GaZn₂O₈", "bonded_to": "two In and one Zn", "atoms": 4, "mean_eV": -0.33, "range_eV": [-0.49, 0.03]}, {"layer": "amorphous In₃GaZn₂O₈", "bonded_to": "two In and two Zn", "atoms": 5, "mean_eV": 0.07, "range_eV": [-0.35, 0.53]}, {"layer": "amorphous In₃GaZn₂O₈", "bonded_to": "two Zn and one In", "atoms": 1, "mean_eV": -0.08}, {"layer": "amorphous In₃GaZn₂O₈", "bonded_to": "three Zn and one In", "atoms": 2, "mean_eV": 0.48, "range_eV": [0.4, 0.55]}, {"layer": "amorphous In₃GaZn₂O₈", "bonded_to": "four Zn", "atoms": 1, "mean_eV": 0.35}, {"layer": "amorphous HfO₂", "bonded_to": "two Hf and one Ga", "atoms": 2, "mean_eV": 0.3, "range_eV": [0.13, 0.47]}, {"layer": "amorphous HfO₂", "bonded_to": "two Hf, one Ga and one In", "atoms": 1, "mean_eV": 0.35}, {"layer": "amorphous HfO₂", "bonded_to": "two Hf", "atoms": 3, "mean_eV": -0.58, "range_eV": [-0.73, -0.34]}, {"layer": "amorphous HfO₂", "bonded_to": "three Hf", "atoms": 36, "mean_eV": 0.0, "range_eV": [-0.84, 0.3]}, {"layer": "amorphous HfO₂", "bonded_to": "four Hf", "atoms": 20, "mean_eV": 0.19, "range_eV": [-0.24, 0.66]}, {"layer": "amorphous HfO₂", "bonded_to": "three Hf and one In", "atoms": 2, "mean_eV": 0.66, "range_eV": [0.59, 0.74]}, {"layer": "amorphous HfO₂", "bonded_to": "three Hf and one Zn", "atoms": 4, "mean_eV": 0.18, "range_eV": [0.05, 0.32]}, {"layer": "amorphous HfO₂", "bonded_to": "two Hf and one In", "atoms": 4, "mean_eV": -0.12, "range_eV": [-0.29, 0.04]}, {"layer": "amorphous HfO₂", "bonded_to": "two Hf and two In", "atoms": 1, "mean_eV": 0.59}, {"layer": "amorphous HfO₂", "bonded_to": "two Hf, one In and one Zn", "atoms": 1, "mean_eV": 0.57}, {"layer": "amorphous HfO₂", "bonded_to": "two Hf and one Zn", "atoms": 8, "mean_eV": -0.08, "range_eV": [-0.61, 0.14]}], "median minutes for one hole on 32 CPUs, with each functional starting from the last one's orbitals": {"PBEsol": 9.4, "r²SCAN": 8.6, "HSE06": 106.1}, "run_times": ["single points of the ground state in VASP, in PBEsol, then r²SCAN, then HSE06 (260 atoms): 9,295 s on 32 vCPUs (AMD EPYC).", "single points with a core hole in VASP, in PBEsol, then r²SCAN, then HSE06, 19 runs (260 atoms): 5,154 to 14,204 s each on 32 vCPUs (AMD EPYC, Intel Xeon)."]}